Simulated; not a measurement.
{"formula": "BaLaAg4", "space_group": "Pmmm", "property": "orbital make-up of the electronic states", "method": {"name": "r²SCAN, with Löwdin's projections of the states", "program": "our DFT code", "known_error": "In our tests on 61 crystals, our DFT code and VASP agreed within 0.05 eV on a centre and 1 point on a share nine times in ten, but another choice of orbitals often changes a share by 10 to 60% of itself, and typically moves a centre by 0.1 eV, or by 0.3 for an early metal's d and 0.7 for a metal's p."}, "notes": ["Our DFT code projects the states on free atoms' orbitals, made orthogonal by Löwdin's method, and our own script averages over energy, so counts and shares are approximate.", "A shell's centre is the mean energy of the middle 80% of its filled states, over all its element's atoms, and its marks are the means around their 10% and 90% points. Its count includes its share of the bonds, so a formally empty shell has one too.", "Energies are from the Fermi level, and states are counted down to −12 eV, or −17 for Ba 5p and La 5d. A shell may have gaps between its marks, so its centre is a mean and needn't be a level. Weight in a distant band can pull a mark far out, and the centre too.", "Densities of states are of both spins, and are converged to about 5%, except beside narrow peaks and in dips. Those at the Fermi level are averaged over about 0.1 eV, so beside a steep edge they take in its tail.", "The rest of the states lies in shells that aren't named, such as most elements' outer s, or in no orbital, as between the atoms. Most metals' empty p shells aren't projected on, so their neighbours' counts and shares take in part of that weight.", "The empty d shell of Ba is projected on for the shares, and not for the counts.", "The d shells of Ba and La are wide enough to take in part of the neighbours' states, so their weight in the filled states and at the Fermi level can be too high.", "The f shell of La is empty in the free atom, so its count is mixed in from other states, and its weight in the filled states and at the Fermi level depends much on the projection.", "These states are calculated without spin–orbit coupling, which would split Ba 5p."], "structure": {"cell": {"a": 3.975, "b": 4.831, "c": 8.41}, "sites": [["Ba", "1a", 0, 0, 0], ["La", "1g", 0, 0.5, 0.5], ["Ag", "2s", 0.5, 0, 0.3391], ["Ag", "2t", 0.5, 0.5, 0.1744]], "relaxed_in": "r²SCAN", "starting_structure": "a calculated one from the Alexandria database"}, "values": {"filled_shells": {"Ba 5p": {"electrons_per_atom": 6.0, "centre_eV": -13.98, "lower_mark_eV": -14.3, "upper_mark_eV": -13.8}, "La 5d": {"electrons_per_atom": 2.2, "centre_eV": -2.01, "lower_mark_eV": -5.3, "upper_mark_eV": -0.1}, "La 4f": {"electrons_per_atom": 0.1, "centre_eV": -1.83, "lower_mark_eV": -5.4, "upper_mark_eV": -0.1}, "Ag 4d": {"electrons_per_atom": 9.8, "centre_eV": -5.0, "lower_mark_eV": -5.8, "upper_mark_eV": -4.2}}, "states_at_the_fermi_level_per_eV_per_atom": 0.79, "mean_states_per_eV_per_atom_in_ranges_from_the_fermi_level": {"−1.5 to 0 eV": 0.36, "−0.3 to 0 eV": 0.6, "0 to 0.3 eV": 0.72, "0 to 1.5 eV": 1.43}, "shares_at_the_fermi_level_percent": {"La 5d": 39, "Ba 5d": 20, "La 4f": 4, "Ag 4d": 4, "the rest": 34}, "states_at_the_fermi_level_per_eV_per_atom_of_its_element": {"Ba 5d": 0.94, "La 5d": 1.83, "La 4f": 0.19, "Ag 4d": 0.043}}, "ground_state": {"method": "r²SCAN", "program": "our DFT code", "energy_above_hull_meV_per_atom": 40, "magnetic_order": "none"}, "notes_on_the_results": {"notes": ["Within 1.5 eV of the Fermi level the density of states, per eV and atom and averaged over about 0.1 eV, is highest (5.61) at the upper end of that range. Within 1.5 eV of the Fermi level it is lowest (0.28) at −0.45 eV."]}, "run_times": {"this_property": ["Our DFT code, r²SCAN single point with density of states, 2 runs (6 atoms, 360 k-points, 1,904-point k-mesh for the density of states): 18 to 20 s each on 16 vCPUs (AMD EPYC).", "Of these, the runs added for the analysis of the shells (methods run: r²SCAN) used 5.3 vCPU-minutes.", "Of these, the runs added for the analysis of the Fermi level (methods run: r²SCAN) used 4.8 vCPU-minutes.", "A calculation may also rest on runs that weren't added for it."]}}